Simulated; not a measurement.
{"material": "amorphous SiO₂/largely crystalline HfO₂ with an oxide layer of Tm, at 10.9×10¹⁴ cations/cm²", "family": "thinner and thicker dipole layers between amorphous silica and largely crystalline hafnia", "design": {"dopant": "Tm", "codopant": null, "share": 50, "cations": 12}, "added_cations_1e14_per_cm2": {"Tm": 10.88}, "method": "Learned potentials made this structure. NEP89 quenched the two films, and PET-MAD relaxed them, and then, with every mass set to 25 u, melted the middle of the stack at 5000 K, held it at 3200 K for 4.5 ps, cooled it to 1400 K in 9 ps and then to 100 K, and relaxed it. r²SCAN in our DFT code at 500 eV (PAW, Γ point, dipole correction) then relaxed it for up to 12 steps, towards 0.12 eV/Å. Atoms tagged 0 stayed where the potentials put them, and those tagged 2 moved as one body. The undoped stacks' and crystalline oxides' values were calculated beforehand in our DFT code, with the same PAW files. A threshold shift is the vacuum step of a blank, which is the same stack with a layer of HfO₂, less this stack's. The learned potential is poor for open 4f shells, so it melted Lu in place of Tm, and only the DFT relaxation tells the two apart. There Tm is trivalent, with its 4f electrons held in the core, so their levels are left out of the gap. The blank's layer has as many cations as this one. What HSE06 adds to the blank is taken from a blank with eight. No cell was tested for whether bonds still join the silica to the hafnia.", "check_against_measurements": "At this dose the method failed its check. With La, Al and Y, mean shifts from the blank were 0.37 V off, where predicting no shift gives 0.29, though the three came out in the measured order. From the stack with no layer, which wasn't the check's zero, they were 0.20 V off. The measured values were interpolated or scaled from other doses, and the other elements and quantities are unchecked at this one. No measured shift was compared for Tm.", "limits": "There is no silicon channel, gate metal or fixed charge, and the layer was put at the interface by hand. The potentials have no explicit long-range electrostatics. PET-MAD's energies favour large dipoles more than r²SCAN's do, so it probably exaggerates differences between layers. The slab's free faces can set its gap. The melt's height is fixed by an assumed volume for each oxide, which the added thickness mostly repeats.", "note": "This is one small glass. Its step scatters from glass to glass by 0.6 to 1.2 V, depending on the layer, so only the mean of many is a prediction. A state's shares are as our DFT code divides it among the atoms, and another division would give other shares.", "caution": "Some of these results are doubtful; see the notes after them.", "zero_of_the_shifts": "The blank only adds HfO₂ to HfO₂, which should shift nothing, yet its vacuum step lies 0.41 ± 0.05 V from that of the stack with no layer, for an unknown cause. So the zero of these shifts is unsure by about that much, and those from the blank were mostly more negative than the measured ones. This layer's mean shift is negative from the blank and positive from the stack with no layer, so the calculation doesn't show which way it moves a threshold.", "threshold_shift_of_all_cells_V": {"mean": -0.392, "standard_error": 0.08, "cells": 128, "mean_from_the_stack_with_no_layer": 0.018}, "r2SCAN": {"vacuum_step_hafnia_less_silica_eV": -0.535, "slab_gap_eV": 3.551, "highest_filled_state_shares": {"O": 0.95, "Si": 0.0, "Hf": 0.03, "Tm": 0.03}, "lowest_empty_state_shares": {"O": 0.58, "Si": 0.4, "Hf": 0.0, "Tm": 0.02}, "threshold_shift_V": -1.241, "largest_force_left_eV_per_angstrom": 0.108, "dopants": {"Tm": {"effective_coordination_number": 4.95, "oxygen_bond_angstrom": 2.198, "share_of_its_oxygens_on_Si": 0.42, "share_of_its_oxygens_on_Hf": 0.5}}, "Si_O_Si_bridges": 39, "oxygens_on_one_Si": 17, "O_O_bonds": 0}, "structure_from_the_learned_potentials": {"cell_angstrom": [10.5, 10.5, 30.0], "elements": "O Si O Si O O O O O O Si O Si O O O O Si O Si O O O Si O O Si O O O O Si Si Si O O Si O Si O O O O O O O Si Si Si O Si O Si Si O Si O O O O Si O Si Si O O O O O O Si O O Hf O O O O O O O Hf O O Hf O O Hf Hf Hf Hf O O O O O Hf O O O O O Hf O Hf Hf Hf O Hf O Hf Hf O O O Hf O Hf Hf O O O O Hf O O O O O O Hf O O Hf O O Hf O O Hf Hf O O O O O O O O Tm O O O O Tm O Tm Tm O Tm Tm O Tm O O Tm O O Tm O Tm Tm O Tm", "tags": "100011000101101101011011100110011111000111001110001001111000010000000100112112122211122211122211212112212121122112112112212212222112221121122211111111111111111111111111111111", "positions_angstrom": [[1.244, 3.135, 10.121], [8.499, 0.38, 6.27], [6.005, 5.307, 7.862], [9.253, 5.872, 6.805], [3.45, 2.802, 15.053], [7.016, 3.585, 9.768], [2.183, 1.842, 8.051], [8.112, 10.235, 7.713], [0.698, 2.908, 6.13], [6.806, 8.643, 8.772], [9.8, 2.844, 6.977], [8.196, 7.33, 10.603], [0.967, 1.903, 9.159], [5.594, 0.103, 7.243], [0.824, 4.296, 12.806], [7.121, 1.772, 11.767], [1.512, 9.627, 7.719], [4.992, 8.766, 12.968], [10.091, 1.973, 8.314], [8.008, 7.63, 9.103], [4.4, 4.176, 9.528], [7.318, 10.379, 5.258], [6.147, 0.557, 9.759], [10.363, 2.965, 12.699], [4.519, 1.752, 11.635], [7.854, 5.862, 5.972], [1.434, 7.113, 5.956], [1.598, 9.386, 11.812], [2.648, 8.227, 9.685], [1.994, 0.681, 5.69], [9.397, 4.352, 7.343], [2.059, 5.42, 12.868], [0.486, 0.044, 11.469], [6.074, 9.937, 17.968], [1.859, 6.666, 11.793], [6.724, 4.272, 12.324], [5.011, 2.874, 6.055], [5.503, 6.865, 5.755], [4.252, 7.87, 5.762], [5.199, 8.613, 17.905], [3.968, 8.224, 11.84], [0.976, 0.547, 10.014], [9.069, 6.907, 8.068], [4.816, 9.271, 5.047], [5.898, 9.993, 12.206], [2.355, 6.072, 14.331], [7.535, 3.297, 11.325], [2.5, 8.381, 8.111], [2.096, 2.129, 6.446], [8.59, 2.023, 6.247], [2.461, 8.113, 11.295], [5.71, 4.23, 5.474], [5.738, 3.947, 8.738], [8.328, 9.378, 19.797], [4.167, 9.203, 14.259], [5.852, 0.874, 11.348], [9.152, 3.294, 11.641], [1.685, 7.072, 7.575], [0.053, 6.23, 5.837], [9.991, 10.393, 5.964], [1.025, 9.971, 6.189], [3.333, 4.475, 12.428], [6.66, 10.376, 8.425], [6.28, 5.552, 6.261], [3.852, 8.416, 7.229], [5.303, 1.534, 5.173], [3.381, 3.003, 6.021], [5.571, 2.79, 7.599], [1.128, 8.597, 5.361], [9.513, 10.0, 11.529], [5.718, 0.02, 5.62], [2.946, 6.941, 5.27], [2.951, 1.758, 18.462], [8.392, 4.353, 19.588], [6.374, 9.187, 23.134], [4.79, 5.125, 21.291], [8.116, 0.178, 20.85], [6.372, 3.94, 23.135], [9.466, 6.203, 19.117], [8.125, 3.614, 24.946], [8.124, 8.865, 24.947], [4.622, 5.054, 23.428], [9.846, 10.388, 16.36], [1.198, 0.004, 21.348], [0.526, 6.156, 17.792], [9.873, 9.188, 23.13], [1.131, 1.172, 24.893], [8.123, 10.303, 23.42], [9.737, 3.804, 16.037], [2.897, 0.892, 20.511], [6.286, 6.588, 20.791], [9.876, 1.214, 22.939], [4.625, 1.172, 24.893], [2.87, 3.941, 23.136], [4.79, 3.598, 17.42], [9.863, 2.636, 14.229], [4.624, 10.302, 23.421], [6.783, 2.927, 19.71], [1.121, 3.612, 24.953], [1.759, 4.626, 17.27], [4.582, 10.458, 21.352], [6.373, 6.464, 22.944], [2.873, 7.718, 24.525], [3.134, 7.002, 16.927], [2.872, 2.465, 24.52], [4.925, 3.899, 19.419], [9.874, 2.468, 24.521], [9.213, 3.046, 20.726], [10.24, 1.4, 20.794], [1.119, 8.865, 24.947], [1.123, 5.052, 23.428], [0.662, 10.001, 17.869], [10.168, 5.91, 16.055], [2.876, 1.218, 22.933], [8.046, 5.471, 21.273], [2.813, 5.896, 20.803], [4.619, 3.612, 24.949], [3.416, 8.082, 18.606], [1.328, 2.953, 18.413], [9.876, 3.937, 23.134], [8.116, 1.175, 24.891], [9.91, 9.105, 19.589], [1.129, 6.424, 24.897], [1.122, 10.304, 23.42], [1.447, 2.438, 20.509], [2.878, 6.468, 22.941], [2.872, 9.192, 23.138], [9.873, 6.464, 22.944], [8.125, 6.424, 24.899], [0.622, 8.108, 17.135], [6.109, 1.296, 20.792], [6.371, 1.214, 22.935], [4.624, 8.862, 24.947], [6.374, 7.716, 24.525], [4.35, 7.335, 20.22], [2.976, 4.468, 19.466], [9.874, 7.72, 24.523], [5.342, 4.928, 14.811], [9.95, 4.035, 18.157], [6.371, 2.467, 24.518], [8.125, 5.054, 23.426], [4.623, 6.421, 24.903], [5.591, 0.466, 19.086], [0.98, 5.446, 21.374], [4.429, 2.401, 20.696], [0.797, 9.098, 14.392], [0.031, 1.18, 18.812], [6.442, 5.411, 19.167], [6.162, 7.689, 13.179], [3.884, 1.386, 16.565], [8.288, 2.554, 16.676], [6.277, 2.162, 14.757], [0.809, 2.35, 16.47], [2.228, 10.373, 16.346], [2.527, 8.294, 15.226], [8.069, 4.77, 15.286], [3.182, 3.224, 10.773], [4.93, 3.216, 13.523], [7.691, 8.092, 20.563], [7.137, 5.84, 13.723], [6.55, 3.67, 16.172], [2.478, 9.781, 19.064], [7.729, 0.764, 15.562], [0.65, 1.444, 12.478], [8.288, 9.68, 14.345], [9.66, 8.188, 15.25], [7.65, 9.612, 18.327], [5.905, 0.264, 16.588], [3.412, 4.92, 15.953], [1.729, 7.054, 19.494], [0.696, 0.759, 14.952], [10.086, 7.094, 20.85], [8.82, 7.121, 13.597], [8.102, 8.722, 12.456]]}, "structure_after_r2SCAN": {"cell_angstrom": [10.5, 10.5, 30.0], "elements": "O Si O Si O O O O O O Si O Si O O O O Si O Si O O O Si O O Si O O O O Si Si Si O O Si O Si O O O O O O O Si Si Si O Si O Si Si O Si O O O O Si O Si Si O O O O O O Si O O Hf O O O O O O O Hf O O Hf O O Hf Hf Hf Hf O O O O O Hf O O O O O Hf O Hf Hf Hf O Hf O Hf Hf O O O Hf O Hf Hf O O O O Hf O O O O O O Hf O O Hf O O Hf O O Hf Hf O O O O O O O O Tm O O O O Tm O Tm Tm O Tm Tm O Tm O O Tm O O Tm O Tm Tm O Tm", "tags": "100011000101101101011011100110011111000111001110001001111000010000000100112112122211122211122211212112212121122112112112212212222112221121122211111111111111111111111111111111", "positions_angstrom": [[1.221, 3.291, 10.014], [8.499, 0.38, 6.27], [6.005, 5.307, 7.862], [9.253, 5.872, 6.805], [3.562, 2.966, 14.978], [7.06, 3.608, 9.722], [2.183, 1.842, 8.051], [8.112, 10.235, 7.713], [0.698, 2.908, 6.13], [6.801, 8.656, 8.778], [9.8, 2.844, 6.977], [8.344, 7.533, 10.612], [0.976, 1.991, 9.145], [5.594, 0.103, 7.243], [0.882, 4.412, 12.783], [7.157, 1.856, 11.758], [1.512, 9.627, 7.719], [5.07, 8.853, 12.912], [10.091, 1.973, 8.314], [8.057, 7.695, 9.108], [4.408, 4.131, 9.549], [7.318, 10.379, 5.258], [6.175, 0.63, 9.728], [10.428, 3.075, 12.684], [4.57, 1.835, 11.646], [7.854, 5.862, 5.972], [1.434, 7.113, 5.956], [1.731, 9.511, 11.791], [2.676, 8.259, 9.676], [1.994, 0.681, 5.69], [9.397, 4.352, 7.343], [2.126, 5.543, 12.852], [0.624, 0.181, 11.5], [6.268, 10.082, 17.879], [1.878, 6.765, 11.769], [6.835, 4.379, 12.252], [5.011, 2.874, 6.055], [5.503, 6.865, 5.755], [4.252, 7.87, 5.762], [5.438, 8.732, 17.884], [4.044, 8.258, 11.808], [1.096, 0.672, 10.038], [9.069, 6.907, 8.068], [4.816, 9.271, 5.047], [5.962, 10.069, 12.13], [2.417, 6.216, 14.297], [7.606, 3.36, 11.273], [2.5, 8.381, 8.111], [2.096, 2.129, 6.446], [8.59, 2.023, 6.247], [2.526, 8.19, 11.29], [5.71, 4.23, 5.474], [5.738, 3.947, 8.738], [8.514, 9.546, 19.695], [4.258, 9.364, 14.176], [5.888, 0.966, 11.312], [9.225, 3.343, 11.601], [1.685, 7.072, 7.575], [0.053, 6.23, 5.837], [9.991, 10.393, 5.964], [1.025, 9.971, 6.189], [3.4, 4.604, 12.418], [6.66, 10.376, 8.425], [6.28, 5.552, 6.261], [3.852, 8.416, 7.229], [5.303, 1.534, 5.173], [3.381, 3.003, 6.021], [5.571, 2.79, 7.599], [1.128, 8.597, 5.361], [9.633, 10.216, 11.585], [5.718, 0.02, 5.62], [2.946, 6.941, 5.27], [3.138, 1.931, 18.396], [8.56, 4.486, 19.475], [6.547, 9.337, 23.023], [4.97, 5.274, 21.175], [8.288, 0.325, 20.752], [6.544, 4.09, 23.025], [9.621, 6.394, 19.028], [8.297, 3.764, 24.836], [8.297, 9.015, 24.836], [4.795, 5.204, 23.318], [10.067, 10.639, 16.291], [1.374, 0.158, 21.243], [0.703, 6.369, 17.731], [10.045, 9.338, 23.02], [1.303, 1.322, 24.783], [8.295, 10.453, 23.31], [9.922, 4.004, 16.019], [3.08, 1.057, 20.422], [6.476, 6.737, 20.669], [10.049, 1.364, 22.829], [4.797, 1.322, 24.782], [3.043, 4.091, 23.025], [4.873, 3.783, 17.339], [9.93, 2.724, 14.206], [4.797, 10.452, 23.311], [6.924, 3.078, 19.589], [1.294, 3.762, 24.843], [1.938, 4.856, 17.213], [4.764, 10.608, 21.235], [6.546, 6.614, 22.833], [3.045, 7.868, 24.415], [3.349, 7.188, 16.855], [3.045, 2.615, 24.41], [5.077, 4.046, 19.354], [10.046, 2.618, 24.411], [9.314, 3.167, 20.634], [10.428, 1.576, 20.704], [1.291, 9.015, 24.837], [1.296, 5.202, 23.318], [0.876, 10.211, 17.794], [10.287, 6.108, 16.035], [3.048, 1.368, 22.823], [8.211, 5.618, 21.156], [2.981, 6.057, 20.708], [4.792, 3.762, 24.839], [3.616, 8.256, 18.538], [1.55, 3.176, 18.369], [10.049, 4.087, 23.024], [8.289, 1.325, 24.78], [10.096, 9.287, 19.481], [1.302, 6.574, 24.787], [1.294, 10.454, 23.31], [1.614, 2.622, 20.457], [3.05, 6.618, 22.831], [3.044, 9.342, 23.028], [10.045, 6.614, 22.833], [8.298, 6.574, 24.788], [0.85, 8.319, 17.018], [6.295, 1.45, 20.683], [6.544, 1.364, 22.824], [4.797, 9.012, 24.836], [6.547, 7.866, 24.415], [4.534, 7.477, 20.132], [3.117, 4.601, 19.406], [10.046, 7.87, 24.412], [5.508, 5.108, 14.744], [10.188, 4.236, 18.135], [6.544, 2.617, 24.408], [8.298, 5.204, 23.316], [4.796, 6.571, 24.792], [5.756, 0.647, 18.957], [1.151, 5.61, 21.269], [4.615, 2.553, 20.629], [0.931, 9.348, 14.327], [0.243, 1.376, 18.734], [6.616, 5.552, 19.032], [6.264, 7.813, 13.135], [4.165, 1.609, 16.504], [8.446, 2.846, 16.759], [6.369, 2.398, 14.887], [0.984, 2.604, 16.403], [2.442, 10.584, 16.28], [2.628, 8.51, 15.213], [8.276, 4.9, 15.132], [3.13, 3.258, 10.828], [5.091, 3.36, 13.51], [7.864, 8.253, 20.441], [7.314, 5.987, 13.624], [6.732, 3.989, 16.212], [2.683, 9.95, 18.982], [7.963, 1.021, 15.572], [0.838, 1.624, 12.448], [8.369, 9.872, 14.368], [9.794, 8.427, 15.215], [7.855, 9.803, 18.22], [6.112, 0.358, 16.479], [3.564, 5.117, 15.878], [1.912, 7.236, 19.411], [0.96, 1.009, 14.903], [10.26, 7.272, 20.756], [8.949, 7.356, 13.562], [8.167, 8.95, 12.471]]}, "notes_on_the_results": {"known_limit": "Where our DFT code holds a lanthanide's 4f shell in the core, it uses pslibrary's PAW files with an added f projector. That projector was set by agreement with VASP, so a repeat in VASP isn't wholly independent. "}, "run_times": ["melt and quench of 2 cells with the learned potential PET-MAD, 64 runs (174 atoms): 3,238 to 5,021 s each on 4 vCPUs (AMD EPYC).", "r²SCAN relaxation in our DFT code, 128 runs (174 atoms): 156 to 1,093 s each on 16 vCPUs (AMD EPYC, Intel Xeon).", "HSE06 single point in our DFT code, 4 runs (174 atoms): 609 to 1,750 s each on 16 vCPUs (AMD EPYC, Intel Xeon)."]}